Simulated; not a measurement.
{"formula": "Ba3AuIn3Ge2", "space_group": "P-62m", "property": "plasma frequency and Fermi velocity", "method": {"name": "r²SCAN", "program": "The DFT code and BoltzTraP2 26.3.1", "known_error": "In our tests on 28 metals, its plasma frequencies missed the measured ones by 13% in the median and were mostly too high, most of all in the magnets Fe and FeSn, at 1.7 and 2.6 times the measured."}, "notes": ["BoltzTraP2 interpolated the bands from 96 irreducible k-points. The sums over the Fermi surface are at 300 K, without spin–orbit coupling. The plasma frequency is Drude's, unscreened. All electrons are taken to have one mean free path λ, which isn't calculated. Correlations that make electrons heavier are left out."], "values": {"plasma_frequency_eV": 2.43, "rms_fermi_velocity_1e5_m_per_s": 4.37, "resistivity_times_mean_free_path_1e-16_ohm_m2": 41.7, "lowest_plasma_frequency_eV": 2.1, "highest_plasma_frequency_eV": 2.99, "resistivity_times_mean_free_path_along_best_axis_1e-16_ohm_m2": 30.0, "resistivity_times_mean_free_path_along_worst_axis_1e-16_ohm_m2": 51.7}, "structure": {"cell": {"a": 7.885, "c": 4.893}, "sites": [["Ba", "3f", 0.418, 0, 0], ["Au", "1a", 0, 0, 0], ["In", "3g", 0.761, 0, 0.5], ["Ge", "2d", "1/3", "2/3", 0.5]], "relaxed_in": "r²SCAN", "starting_structure": "a calculated one from the Alexandria database"}, "ground_state": {"method": "r²SCAN", "program": "dft", "energy_above_hull_meV_per_atom": 95, "magnetic_order": "none"}, "notes_on_the_results": {"notes": ["The plasma frequency is 2.10 eV in the ab plane and 2.99 along c, with a root mean square of 2.43. On their own k-mesh, these sums have 0.35 states per eV and atom at the Fermi level.", "The resistivity times λ is 51.7 × 10⁻¹⁶ Ω m² in the ab plane and 30.0 along c, with a harmonic mean of 41.7."]}, "run_times": {"this_property": ["r²SCAN single point with band energies (9 atoms, 200 k-points, bands at 42 k-points): 29 s on 4 vCPUs (AMD EPYC).", "r²SCAN single point with band energies, 2 runs (9 atoms, 200 k-points): 12 s (bands at 96 k-points) and 23 s (bands at 320 k-points) on 16 vCPUs (AMD EPYC).", "BoltzTraP2, band interpolation and Boltzmann transport, 2 runs (9 atoms, 6 bands): 9 s (96 irreducible k-points) and 11 s (42 irreducible k-points) on 4 vCPUs (Intel Xeon).", "Together these used 13 vCPU-minutes."]}}